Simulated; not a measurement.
{"formula": "Na4CdU3N8", "space_group": "R-3m", "property": "point defect", "of": {"defect": "U on Cd's site"}, "method": {"name": "HSE06 supercell at one k-point, with the atoms held where r²SCAN left them after a search in PBEsol, and corrected for its size", "program": "VASP 6.6.1, with our DFT code for the band gap and the permittivities, and pydefect 0.10.1 for the correction"}, "notes": ["Charges from +4 to 0 were calculated, in a supercell of 64 atoms whose images lie 9.7 Å apart. There, at one mean-value k-point, away from Γ, VASP relaxed 22 defect structures with PBEsol, and then, with r²SCAN, the best at each charge that the defect held. A relaxation stops, often at its first step in the second functional, once it is predicted to gain under 4 meV more in the first or 8 meV in the second, and that gain is counted. One that runs out of steps may have up to 50 meV left. The size correction (after Kumagai and Oba) uses a static permittivity of 9 to 30 by axis.", "Each charge's spin was chosen at a k-point that splits degenerate levels, and in PBEsol unless another came close there, so a higher one may be the true one. Only the nearest neighbours are listed, so longer bonds may be left out.", "The remaining notes are on the crystal's structure and ground state.", "One of its competing phases is an azide, and r²SCAN makes azides too stable beside N₂. So an azide can seem stable though the real one would release energy by giving off N₂.", "In our tests against measurement, r²SCAN bound U₂N₃ too strongly, by 0.12 to 0.15 eV per atom, though it had UN's formation energy right.", "With spin–orbit coupling a gap in r²SCAN is usually too narrow, so it needn't be nearer the real one than the gap without."], "caution": "Some of these results are doubtful; see the notes after them.", "values": {"host_band_gap_eV": 2.27, "stable_charges": null, "transition_levels": [{"charges": "+4/+3", "above_valence_band_eV": 0.42, "below_conduction_band_eV": 1.86}, {"charges": "+3/0", "above_valence_band_eV": null, "below_conduction_band_eV": null}]}, "structure": {"cell": {"a": 6.901, "c": 16.82}, "sites": [["Na", "3a", 0, 0, 0], ["Na", "9e", 0.5, 0, 0], ["Cd", "3b", 0, 0, 0.5], ["U", "9d", 0.5, 0, 0.5], ["N", "6c", 0, 0, 0.23], ["N", "18h", 0.1482, 0.8518, 0.1037]], "relaxed_in": "r²SCAN", "starting_structure": "a calculated one from the Alexandria database"}, "ground_state": {"method": "r²SCAN", "program": "our DFT code", "energy_above_hull_meV_per_atom": 27, "magnetic_order": "none"}, "notes_on_the_results": {"notes": ["VASP then ran HSE06 on five of the defect's structures and on the perfect cell, with the atoms held. Those are the states that were stable in r²SCAN or might become so, with any other spin that lay lowest in PBEsol but that neither of the two could hold, and the hybrid hasn't tested any other charge. The valence-band top is the perfect cell's highest level, moved by r²SCAN's step from its k-point to the true top, and the gap of 2.3 eV is HSE06's by our DFT code. These values leave out spin–orbit coupling, which narrows the ground state's gap by 0.21 eV.", "The study in r²SCAN has these doubts. The closed shell at a charge of +2 came out unstable beside a stable open one, from whose structure it wasn't started. So a lower form or spin of it may have been missed, and its energy and levels aren't settled. That charge may be the lowest in mid-gap, so the energy there isn't settled. The hybrid ran only on its structures, so a level beside a charge of +2 isn't settled here either.", "As the Fermi level rises through the gap, the defect's charge seems to go from +4 to +3, then 0. (+4/+3) lies 0.42 eV above the valence-band top and 1.86 eV below the conduction-band bottom. (+3/0) isn't settled: at a charge of +2, a further electron may well be held like the one before it, but this method can't show by how much. Whatever that state's energy, the charges +3 and +1 cross 1.09 eV above the valence-band top and 1.19 eV below the conduction-band bottom. The charge of 0 may not be stable at all, since the state at a charge of +2 may lie lower. No negative state was found to be stable in the gap.", "Counting from the valence-band top, the study from r²SCAN's energies, in the same gap, has (+4/+3) at 0.55 eV; (+3/+1) at 1.07 eV; (+1/0) at 1.13 eV. Not all of that study's levels are settled.", "At a charge of +4, it has 6 N at 2.21 Å, where Cd had 6 N at 2.45 Å. At a charge of +3, with one unpaired electron and 89% of the atoms' spin on one U, it has 6 N at 2.26 Å, where Cd had 6 N at 2.45 Å. At a charge of 0, with two unpaired electrons and 94% of the atoms' spin on four U, it has 6 N at 2.26 Å, where Cd had 6 N at 2.45 Å.", "At a charge of +1, HSE06 leaves a force of 1.0 eV/Å, net of any in the perfect cell, on an atom of a localised state that misses being stable by 0.14 eV, so that state might gain up to some tenths of an eV by relaxing.", "Where U has a partly filled d or f shell, its levels are less sure, since its structures and spins come from semilocal functionals, and a hybrid too can misplace such a shell. Much of the conduction-band bottom lies on U, whose 5f levels r²SCAN misplaces, so the defect's levels are less sure than usual. No run was made at a negative charge, since the search stops where PBEsol shows no level of the defect's own for more electrons, so such a state isn't ruled out.", "These further numbers aren't settled. By HSE06's own states, at +4, +3, +2, +1 and 0, (+3/0) lies 1.02 eV above the valence-band top, and (+3/+2) lies 0.23 eV inside the conduction band.", "The remaining notes are on the crystal's structure and ground state.", "At its size, the gap in r²SCAN is typically 20 to 40% too narrow, by our tests, and can be under half the real one."], "on_the_method": {"known_error": "This sort of defect wasn't checked systematically, but donors' levels deeper than 0.1 eV were 0.3 eV from measured ones on average, and anion vacancies' 0.5 eV."}}, "run_times": {"this_property": ["Our DFT code, r²SCAN single point (16 atoms, 50 k-points): 9 s on 4 vCPUs (Intel Xeon).", "Our DFT code, HSE06 single point (16 atoms, 4×4×4 k-mesh): 36 s on 16 vCPUs (Intel Xeon).", "Our DFT code, r²SCAN single point with band energies (16 atoms, 108 k-points, bands at 4 k-points): 18 s on 4 vCPUs (Intel Xeon).", "Our DFT code, r²SCAN DFPT Γ-point phonons, permittivity and Born charges with their ground state (16 atoms, 98 k-points, 256-point k-mesh for the field's response in a reduced basis): 19 min on 16 vCPUs (Intel Xeon).", "pydefect, finite-size charge corrections, 23 runs: 2 to 3 s each on 4 vCPUs, summing to 54 s.", "Its runs, timed or not, include those on the perfect crystal, and the semilocal search for the defect's structures."]}}